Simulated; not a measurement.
{"formula": "Li3MnPtO6", "space_group": "C2", "property": "plasma frequency and Fermi velocity", "method": {"name": "r²SCAN", "program": "The DFT code and BoltzTraP2 26.3.1", "known_error": "In our tests on 28 metals, its plasma frequencies missed the measured ones by 13% in the median and were mostly too high, most of all in the magnets Fe and FeSn, at 1.7 and 2.6 times the measured."}, "notes": ["BoltzTraP2 interpolated the bands from 1550 irreducible k-points. The sums over the Fermi surface are at 300 K, without spin–orbit coupling. The plasma frequency is Drude's, unscreened. All electrons are taken to have one mean free path λ, which isn't calculated. Correlations that make electrons heavier are left out.", "These are the figures of the magnetic order that is given, and can change much with that order.", "The remaining notes are on the crystal's structure and ground state.", "Without a U, r²SCAN can turn an insulating oxide or halide with moments into a metal.", "r²SCAN can give a metal moments that are too large, or that the real one lacks, and can choose the wrong order."], "caution": "Some of these results are doubtful; see the notes after them.", "values": {"plasma_frequency_eV": 0.56, "rms_fermi_velocity_1e5_m_per_s": 1.04, "resistivity_times_mean_free_path_1e-16_ohm_m2": 169, "lowest_plasma_frequency_eV": 0.51, "highest_plasma_frequency_eV": 0.65, "resistivity_times_mean_free_path_along_best_axis_1e-16_ohm_m2": 130, "resistivity_times_mean_free_path_along_worst_axis_1e-16_ohm_m2": 200, "spin_polarisation_of_current_percent": 100}, "structure": {"cell": {"a": 5.117, "b": 8.602, "c": 5.163, "beta": 111.65}, "sites": [["Li", "2a", 0, 0, 0], ["Li", "2a", 0, 0.3415, 0], ["Li", "2b", 0, 0.5022, 0.5], ["Mn", "2b", 0, 0.8229, 0.5], ["Pt", "2b", 0, 0.1644, 0.5], ["O", "4c", 0.219, 0.9852, 0.7207], ["O", "4c", 0.235, 0.8229, 0.2845], ["O", "4c", 0.2453, 0.1737, 0.2747]], "relaxed_in": "r²SCAN", "starting_structure": "a calculated one from the Open Quantum Materials Database"}, "ground_state": {"method": "r²SCAN", "program": "dft", "energy_above_hull_meV_per_atom": 83, "magnetic_order": "ferrimagnetic"}, "notes_on_the_results": {"notes": ["The plasma frequency is 0.65 eV at 7° from the normal to the bc plane, 0.52 along b and 0.51 at 7° from c, with a root mean square of 0.56.", "The resistivity times λ is 130 × 10⁻¹⁶ Ω m² at 7° from the normal to the bc plane, 196 at 7° from c and 200 along b, with a harmonic mean of 169.", "The mean plasma frequency is 0.56 eV for the majority spin and 0.03 eV for the minority spin, which add in squares. In these sums the two spins have 0.11 and 0.00 states per eV and atom. With one relaxation time, the current's spin polarisation is 100%, in favour of the majority spin.", "In this method it has few carriers, whose number rests on a slight overlap of the bands, so these figures are only rough.", "The remaining notes are on the crystal's structure and ground state.", "Spin–orbit coupling takes the ground state's density of states at the Fermi level from 0.14 to 0.23 per eV per atom."]}, "run_times": {"this_property": ["r²SCAN single point with band energies, 6 runs (11 atoms, 768 k-points, spin-polarised): from 38 s (bands at 320 k-points) to 75 s (bands at 775 k-points) on 16 vCPUs, summing to 5.1 min.", "BoltzTraP2, band interpolation and Boltzmann transport, 3 runs (11 atoms, 5 bands): from 4 s (205 irreducible k-points) to 16 s (1,550 irreducible k-points) on 4 vCPUs (AMD EPYC), summing to 25 s.", "Together these used 84 vCPU-minutes."]}}